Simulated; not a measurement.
{"formula": "PdCrPaO6", "space_group": "P-31c", "property": "refractive index and optical absorption", "method": {"name": "r²SCAN by independent particles, moved to HSE06's gap, without excitons, local fields, phonons or spin–orbit coupling", "program": "dft", "known_error": "We have no test on magnets, and in our tests on 54 other crystals with direct gaps over 1.2 eV, it missed the refractive index measured below the gap by 3% on average."}, "notes": ["The onsets share the error of HSE06's gap. In our tests on 44 magnetic insulators of 3d metals, HSE06 missed the measured gap, mostly an edge of absorption, by 0.7 eV on average, and was usually too wide.", "The remaining notes are on the crystal's structure and ground state.", "Few compounds of Pa have been made, so a missing competing phase is likelier than usual.", "r²SCAN can choose the wrong magnetic order, or give one to a crystal that really has none."], "caution": "Some of these results are doubtful; see the notes after them.", "structure": {"cell": {"a": 5.234, "c": 8.774}, "sites": [["Pd", "2c", "1/3", "2/3", 0.25], ["Cr", "2b", 0, 0, 0], ["Pa", "2d", "2/3", "1/3", 0.25], ["O", "12i", 0.0196, 0.3313, 0.1217]], "relaxed_in": "r²SCAN", "starting_structure": "a calculated one from the Alexandria database"}, "values": {"refractive_index_at_long_wavelengths": 2.74, "electronic_permittivity": 7.53, "refractive_index_at_589_nm": 3.12, "refractive_index_at_589_nm_by_polarisation": {"across c": 3.18, "along c": 2.98}, "birefringence_at_long_wavelengths": 0.158, "birefringence_at_589_nm": 0.217, "abbe_number": null, "onset_of_direct_absorption_at_1_per_μm_eV": 2.45, "onset_above_band_gap_eV": 0.17, "onset_of_direct_absorption_at_10_per_μm_eV": 2.64, "direct_absorption_at_589_nm_per_μm": 0, "efficiency_of_an_ideal_solar_cell_0.5_μm_thick_by_direct_absorption_percent": 13.2}, "ground_state": {"method": "r²SCAN", "program": "dft", "energy_above_hull_meV_per_atom": 189, "magnetic_order": "antiferromagnetic"}, "notes_on_the_results": {"notes": ["Every transition is moved up by 1.47 eV, which makes the least direct gap 2.28 eV, as in HSE06. That is also its band gap.", "The transition across r²SCAN's least direct gap is forbidden or nearly so: its Kane energy 2|p|²/m is under 0.01 eV. The first transition at that point whose mean Kane energy is 1 eV or more lies 2.73 eV higher.", "The polarisations' onsets lie close together: their spread, from where one reaches 1 per μm to where all do, is 0.06 eV.", "Up to 9 eV, the mean ε₂, smoothed by 0.1 eV, has peaks of 9.0 at 3.0 eV, 7.5 at 4.5 eV and 8.9 at 6.5 eV.", "The mean index rises by 0.6755 from 656 to 486 nm, for an Abbe number of 3.1, which doesn't count, since the crystal absorbs at or near those wavelengths.", "Sunlight (AM1.5G) offers 9.3 mA/cm² above the band gap of 2.28 eV, of which a film 500 nm thick on a mirror, with no reflection at its front, absorbs 7.3. With only the radiative loss of a perfect absorber with that gap, a film's efficiency would be 13.2%. That is as uncertain as the absorption near the edge.", "The shift exceeds the gap that it corrects, so the strength of the absorption near the edge is uncertain. Where that absorption is strong, the index is uncertain too, even at long wavelengths. In a magnet one shift for all transitions is crude, and those within an ion's own shell, which colour many such crystals, are missing. Its magnetic order, with its orbitals, has less symmetry than the given structure, and so adds to any difference between polarisations. Domains, or warmth, would average that part out. If p, d or f levels of Pa form a band edge, spin–orbit coupling mixes them, which can brighten a weak or forbidden transition, though not one that parity forbids. r²SCAN misplaces the f levels of Pa, so the transitions from or to them are unreliable.", "The order of its spins splits polarisations that the given structure makes alike, so the spread of the onsets is unsure, and the birefringence may owe something to that order.", "The remaining notes are on the crystal's structure and ground state.", "A non-collinear magnetic order, of which none was calculated, is likely to be lower.", "Without a U, the gap in r²SCAN of a compound with moments on an open d shell can be several times too narrow."]}, "run_times": {"this_property": ["HSE06 single point with band energies (36 atoms, 16 k-points, bands at 5 k-points, spin-polarised): 7.4 min on 16 vCPUs (AMD EPYC).", "r²SCAN single point with independent-particle optics, 2 runs (36 atoms, 96 k-points, spin-polarised): 41 s (1 k-point for the optics, 133 empty bands) and 1.8 h (184 empty bands, k·p interpolation between the k-points) on 16 vCPUs.", "Together these used 31 vCPU-hours."]}}